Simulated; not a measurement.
{"formula": "TlSe", "space_group": "I4/mcm", "property": "sound speeds, the Debye temperature, and rough estimates of the thermal conductivity", "method": {"name": "Christoffel's equation for sound, starting from the crystal as relaxed in SCAN", "program": "VASP 6.6.1", "run_in": "SCAN", "by_quantity": ["Debye temperature, longitudinal speed of sound, transverse speed of sound: SCAN, from the elastic constants"], "in_general": "The elastic constants, from strained cells in the ground state's own method, give the speeds and the Debye temperature. Cahill's model gives the conductivity of a glass, and Slack's formula a rough one for the crystal, with no scattering calculated and the anharmonicity guessed from Poisson's ratio. In our test on 51 measured crystals, with r²SCAN's elastic constants, Slack's was typically off by a factor of 2.6, either way. The ground state's own program gives the stresses. Our own scripts fit the elastic constants to them, and apply the published formulas."}, "values": {"longitudinal_sound_speed_of_a_polycrystal_in_km/s": 2.34, "shear_sound_speed_of_a_polycrystal_in_km/s": 1.24, "Debye_mean_of_the_sound_speeds_in_km/s": 1.36, "highest_sound_speed_in_any_direction_in_km/s": 2.91, "lowest_sound_speed_in_any_direction_in_km/s": 1.11, "acoustic_impedance_of_a_polycrystal_in_MRayl": 19.0, "Debye_temperature_from_the_elastic_constants_in_K": 132, "least_lattice_thermal_conductivity_at_300_K_by_Cahill's_model_in_W/(m_K)": 0.28, "lattice_thermal_conductivity_at_300_K_by_Slack's_formula_in_W/(m_K)": 0.8}, "structure": {"cell": {"a": 8.106, "c": 7.049}, "sites": [["Tl", "4a", 0, 0, 0.25], ["Tl", "4b", 0, 0.5, 0.25], ["Se", "8h", 0.1776, 0.6776, 0]], "relaxed_in": "SCAN", "starting_structure": "a measured one from the Crystallography Open Database"}, "notes_on_the_results": {"notes": ["Sound, from the elastic constants by VASP's SCAN: in a polycrystal 2.34 km/s lengthwise and 1.24 in shear, from a bulk modulus of 28.0 GPa, a shear modulus of 12.4 GPa and a density of 8.13 g/cm³. Its acoustic impedance is 19.0 MRayl.", "The three waves' speeds in km/s are 2.27, 1.18 and 1.11 along a; 2.91, 1.11 and 1.11 along c. Over all directions they range from 1.11 to 2.91.", "Debye temperature: 132 K, from a mean speed of 1.36 km/s, which is over the single crystal's directions and weights the slowest waves most.", "Cahill's model gives 0.28 W/(m K) at 300 K for the conductivity that its lattice would have as a glass, which is roughly the least that it could have.", "Slack's formula gives 0.78 W/(m K) at 300 K, for 8 atoms in the primitive cell and a Grüneisen parameter of 1.82, which is only guessed from Poisson's ratio, 0.31. No scattering of phonons was calculated."]}, "run_times": {"this_calculation": ["The learned potential PET-OMat, finite-difference Hessian to precondition DFT's relaxation, 5 runs (8 atoms): 11 to 13 s each on 4 vCPUs (AMD EPYC), summing to 61 s.", "VASP, SCAN relaxation in a fixed cell for the elastic constants, 5 runs (8 atoms, 6×6×6 k-mesh): from 2.3 min (1 step) to 17 min (10 steps) on 16 vCPUs, summing to 45 min.", "Together these used 12 vCPU-hours."]}}